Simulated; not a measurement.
{"formula": "KHF2", "space_group": "I4/mcm", "property": "relaxed structure and ground state", "method": {"name": "vdW-DF2", "program": "VASP 6.6.1", "in_general": "The crystal is relaxed with density functional theory in VASP, a plane-wave PAW code, using vdW-DF2, a nonlocal van der Waals functional, with spin. DFT starts from a learned potential's guess (PET-MAD or PET-OMat) where that lies near the starting structure, and from the starting structure too where the guess goes far. A few collinear magnetic orders are tried wherever a moment survives, and the relaxation keeps the starting symmetry unless such an order lowers it. All this is at 0 K, for perfectly ordered crystals, without zero-point energy, spin–orbit coupling or a Hubbard U. VASP gives the energies, forces and stresses, and our own optimiser moves the atoms and the cell, with the stress corrected for the finite cutoff."}, "values": {"volume_Å3_per_atom": 13.93, "density_g_per_cm3": 2.33, "formation_energy_eV_per_atom": -2.391, "band_gap_eV": 6.73, "least_direct_gap_eV": 6.79, "magnetic_order": "none"}, "structure": {"cell": {"a": 5.717, "c": 6.817}, "sites": [["K", "4a", 0, 0, 0.25], ["H", "4d", 0, 0.5, 0], ["F", "8h", 0.1437, 0.6437, 0]], "relaxed_in": "vdW-DF2", "starting_structure": "a measured one from the Crystallography Open Database", "before_relaxation": {"space_group": "I4/mcm", "cell": {"a": 5.67, "c": 6.81}, "sites": [["K", "4a", 0, 0, 0.25], ["H", "4d", 0, 0.5, 0], ["F", "8h", 0.1408, 0.6408, 0]]}}, "measured": ["Measured at an unlisted temperature: a = 5.670 Å and c = 6.810 Å (Peterson and Levy, The Journal of Chemical Physics, 1952; COD 1009029). The relaxed volume is 1.8% larger. In the measured cell, the relaxed fractional coordinates put every atom within 0.03 Å of its measured place."], "notes_on_the_results": {"notes": ["Relaxed KHF₂: space group I4/mcm, 8 atoms in the primitive cell, 13.93 Å³ per atom, 2.33 g/cm³", "Neighbours: K has 8 F at 2.78 Å [KF₈ square antiprism]. H has 2 F at 1.16 Å (180° apart). F has 1 H at 1.16 Å and 4 K at 2.78 Å. The shortest K–K distance is 3.41 Å.", "Formation energy: −2.391 eV per atom, from bcc K (space group Im-3m), H₂ molecules and F₂ molecules.", "Magnetism: no moments survive from a start with parallel spins.", "Band gap (vdW-DF2): 6.73 eV, indirect, from the zone-boundary point k = (0, 0, 1) to Γ. The least direct gap is 6.79 eV, at Γ. Here k is in the reciprocal axes of the conventional cell."]}, "run_times": {"this_calculation": ["VASP, vdW-DF2 single point, 2 runs (8 atoms): 33 s (75 k-points, spin-polarised, light settings) and 43 s (192 k-points) on 16 vCPUs (AMD EPYC).", "The learned potential PET-OMat, finite-difference Hessian to precondition DFT's relaxation (8 atoms): 13 s on 4 vCPUs (AMD EPYC).", "VASP, vdW-DF2 relaxation (8 atoms, 75 k-points, 3 steps): 41 s on 16 vCPUs (AMD EPYC).", "VASP, vdW-DF2 single point with band energies (8 atoms, 5×5×5 k-mesh, bands at 65 k-points): 72 s on 16 vCPUs (AMD EPYC).", "Together these used 51 vCPU-minutes."]}}